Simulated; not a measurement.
{"formula": "La3CuSiSe7", "space_group": "P6_3", "property": "electric field gradients and quadrupole couplings", "method": {"name": "r²SCAN+rVV10", "program": "dft", "known_error": "In our tests on 74 crystals, 83 quadrupole couplings of various elements lay typically 10% from the measured ones, and within 25% four times in five, though small ones can be far off."}, "notes": ["The gradients are for atoms at rest. Vzz is the tensor's principal value of largest size. A coupling is the size of eQVzz/h, for the isotope's tabulated quadrupole moment Q (Stone, IAEA, INDC(NDS)-0833, 2021). A site's number counts its element's sites in the structure's order.", "The remaining notes are on the crystal's structure and ground state.", "r²SCAN+rVV10 puts Cu's and Ag's filled d levels too high, so such a compound's gap is typically 0.6 to 1.1 eV too narrow, and can close."], "caution": "Some of these results are doubtful; see the notes after them.", "structure": {"cell": {"a": 10.713, "c": 6.099}, "sites": [["La", "6c", 0.1281, 0.3565, 0], ["Cu", "2a", 0, 0, 0.4748], ["Si", "2b", "1/3", "2/3", 0.5874], ["Se", "2b", "1/3", "2/3", 0.2191], ["Se", "6c", 0.0899, 0.2516, 0.4855], ["Se", "6c", 0.1079, 0.5837, 0.7292]], "relaxed_in": "r²SCAN+rVV10", "starting_structure": "a calculated one from the Materials Project"}, "values": {"sites": {"La": {"Vzz_1e21_V_per_m2": -7.73, "asymmetry": 0.81, "isotope": "139La", "quadrupole_coupling_size_MHz": 38.5, "highest_NQR_line_MHz": 7.67}, "Cu": {"Vzz_1e21_V_per_m2": 6.98, "asymmetry": 0.0, "Vzz_axis": "along c", "isotope": "63Cu", "quadrupole_coupling_size_MHz": 37.1, "highest_NQR_line_MHz": 18.6}, "Si": {"Vzz_1e21_V_per_m2": -0.67, "asymmetry": 0.0}, "Se1": {"Vzz_1e21_V_per_m2": 23.9, "asymmetry": 0.0}, "Se2": {"Vzz_1e21_V_per_m2": 7.07, "asymmetry": 0.77}, "Se3": {"Vzz_1e21_V_per_m2": 25.4, "asymmetry": 0.06}}}, "ground_state": {"method": "r²SCAN+rVV10", "program": "dft", "energy_above_hull_meV_per_atom": 0, "magnetic_order": "none"}, "notes_on_the_results": {"notes": ["By Löwdin's projections, Cu's d orbitals hold 9.77 electrons, and dxy + dx²−y² − (dxz + dyz)/2 − dz² is −0.10, with z along the axis of Vzz. These counts move charge from anions to cations, so they compare only between sites with like neighbours, and to about 0.03 electron. A positive imbalance makes Vzz more positive, but uneven p orbitals, which aren't counted, often outweigh it.", "Where the asymmetry is near 1, Vzz's sign and axis say little."]}, "run_times": {"this_property": ["r²SCAN+rVV10 single point with electric field gradients (24 atoms, 96 k-points): 30 s on 16 vCPUs (AMD EPYC).", "r²SCAN+rVV10 single point (24 atoms, 96 k-points): 37 s on 16 vCPUs (AMD EPYC).", "Together these used 18 vCPU-minutes."]}}